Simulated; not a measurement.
{"formula": "RuPdAl2", "space_group": "P4/mmm", "property": "orbital make-up of the electronic states", "method": {"name": "r²SCAN, with Löwdin's projections of the states", "program": "our DFT code", "known_error": "In our tests on 61 crystals, our DFT code and VASP agreed within 0.05 eV on a centre and 1 point on a share nine times in ten, but another choice of orbitals often changes a share by 10 to 60% of itself, and typically moves a centre by 0.1 eV, or by 0.3 for an early metal's d and 0.7 for a metal's p."}, "notes": ["Our DFT code projects the states on free atoms' orbitals, made orthogonal by Löwdin's method, and our own script averages over energy, so counts and shares are approximate.", "A shell's centre is the mean energy of the middle 80% of its filled states, over all its element's atoms, and its marks are the means around their 10% and 90% points. Its count includes its share of the bonds, so a formally empty shell has one too.", "Energies are from the Fermi level, and states are counted down to −12 eV, or −17 for Al 3p. A shell may have gaps between its marks, so its centre is a mean and needn't be a level. Weight in a distant band can pull a mark far out, and the centre too.", "Densities of states are of both spins, and are converged to about 5%, except beside narrow peaks and in dips. Those at the Fermi level are averaged over about 0.1 eV, so beside a steep edge they take in its tail.", "The rest of the states lies in shells that aren't named, such as most elements' outer s, or in no orbital, as between the atoms. Most metals' empty p shells aren't projected on, so their neighbours' counts and shares take in part of that weight."], "values": {"filled_shells": {"Ru 4d": {"electrons_per_atom": 7.7, "centre_eV": -2.78, "lower_mark_eV": -5.7, "upper_mark_eV": -1.3}, "Pd 4d": {"electrons_per_atom": 9.3, "centre_eV": -4.62, "lower_mark_eV": -6.5, "upper_mark_eV": -2.5}, "Al 3p": {"electrons_per_atom": 2.1, "centre_eV": -4.61, "lower_mark_eV": -8.1, "upper_mark_eV": -1.6}}, "states_at_the_fermi_level_per_eV_per_atom": 0.18, "mean_states_per_eV_per_atom_in_ranges_from_the_fermi_level": {"−1.5 to 0 eV": 0.3, "−0.3 to 0 eV": 0.16, "0 to 0.3 eV": 0.28, "0 to 1.5 eV": 0.39}, "shares_at_the_fermi_level_percent": {"Ru 4d": 40, "Al 3p": 34, "Pd 4d": 14, "the rest": 12}, "states_at_the_fermi_level_per_eV_per_atom_of_its_element": {"Ru 4d": 0.29, "Pd 4d": 0.1, "Al 3p": 0.12}}, "structure": {"cell": {"a": 4.198, "c": 3.073}, "sites": [["Ru", "1a", 0, 0, 0], ["Pd", "1c", 0.5, 0.5, 0], ["Al", "2e", 0, 0.5, 0.5]], "relaxed_in": "r²SCAN", "starting_structure": "a calculated one from the Alexandria database"}, "ground_state": {"method": "r²SCAN", "program": "our DFT code", "energy_above_hull_meV_per_atom": 0, "magnetic_order": "none"}, "notes_on_the_results": {"notes": ["Within 1.5 eV of the Fermi level the density of states, per eV and atom and averaged over about 0.1 eV, is highest (0.78) at −1.40 eV. Within 1.5 eV of the Fermi level it is lowest (0.16) at −0.15 eV."]}, "run_times": {"this_property": ["Our DFT code, r²SCAN single point with density of states (4 atoms, 972 k-points, 5,376-point k-mesh for the density of states): 22 s on 4 vCPUs (Intel Xeon)."]}}